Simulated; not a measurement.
{"material": "amorphous SiO₂/largely crystalline HfO₂ with an oxide layer of 50% Ac and 50% P", "family": "dipole layers between amorphous silica and largely crystalline hafnia", "design": {"dopant": "P", "codopant": "Ac", "share": 50}, "added_cations_1e14_per_cm2": {"Ac": 3.63, "P": 3.63}, "method": "Learned potentials made this structure. NEP89 quenched the two films, and PET-MAD relaxed them, and then, with every mass set to 25 u, melted the middle of the stack at 5000 K, held it at 3200 K for 4.5 ps, cooled it to 1400 K in 9 ps and then to 100 K, and relaxed it. r²SCAN at 500 eV (PAW, Γ point, dipole correction) then relaxed it for up to 12 steps, towards 0.12 eV/Å. Atoms tagged 0 stayed where the potentials put them, and those tagged 2 moved as one body. The undoped stacks' and crystalline oxides' values were calculated beforehand in the DFT code, with the same PAW files. A threshold shift is the vacuum step of a blank, which is the same stack with a layer of HfO₂, less this stack's. In trials with P alone, no chain of bonds joined the silica to the hafnia in 3 of 16 cells. The shift of such a cell is that of two separate faces with the oxide between them, and not of a bonded gate stack.", "check_against_measurements": "This method missed its check: for six elements, differences between mean shifts were 0.32 V off, where 0.25 was allowed and predicting no change gives 0.44. That supports a large change's direction, and not its size. The other quantities are unchecked. No measured shift was compared for Ac. No measured shift was compared for P.", "limits": "There is no silicon channel, gate metal or fixed charge, and the layer was put at the interface by hand. The potentials have no explicit long-range electrostatics. PET-MAD's energies favour large dipoles more than r²SCAN's do, so it probably exaggerates differences between layers. The slab's free faces can set its gap. The melt's height is fixed by an assumed volume for each oxide, which the added thickness mostly repeats.", "note": "This is one small glass. Its step scatters from glass to glass by 0.6 to 1.2 V, depending on the layer, so only the mean of many is a prediction. A state's shares are as the DFT code divides it among the atoms, and another division would give other shares.", "zero_of_the_shifts": "The blank only adds HfO₂ to HfO₂, which should shift nothing, yet its vacuum step lies 0.26 ± 0.05 V from that of the stack with no layer, for an unknown cause. So the zero of these shifts is unsure by about that much, and those from the blank were mostly more negative than the measured ones.", "threshold_shift_of_all_cells_V": {"mean": -0.328, "standard_error": 0.091, "cells": 127, "mean_from_the_stack_with_no_layer": -0.067}, "r2SCAN": {"vacuum_step_hafnia_less_silica_eV": -2.26, "slab_gap_eV": 3.096, "highest_filled_state_shares": {"Si": 0.04, "O": 0.94, "Hf": 0.0, "Ac": 0.02, "P": 0.0}, "lowest_empty_state_shares": {"Si": 0.0, "O": 0.38, "Hf": 0.62, "Ac": 0.0, "P": 0.0}, "threshold_shift_V": 0.654, "largest_force_left_eV_per_angstrom": 0.213, "dopants": {"Ac": {"effective_coordination_number": 5.41, "oxygen_bond_angstrom": 2.506, "share_of_its_oxygens_on_Si": 0.63, "share_of_its_oxygens_on_Hf": 0.26}, "P": {"effective_coordination_number": 3.96, "oxygen_bond_angstrom": 1.538, "share_of_its_oxygens_on_Si": 0.12, "share_of_its_oxygens_on_Hf": 0.69}}, "Si_O_Si_bridges": 43, "oxygens_on_one_Si": 11, "O_O_bonds": 0}, "structure_from_the_learned_potentials": {"cell_angstrom": [10.5, 10.5, 30.0], "elements": "Si Si O O Si O O Si O Si Si Si O O O O Si Si O O O O Si O O O O O Si O Si O O O O O Si O Si O Si O O O O O O O O O Si O Si Si Si Si O Si O O O O O Si Si O O O O O O Si O Hf O Hf O O O O O O O O O Hf O Hf Hf O O O O O O Hf Hf O Hf Hf O O O O O O Hf Hf O Hf Hf Hf O O Hf O Hf O O Hf O Hf O O Hf Hf O Hf O O O O O O Hf O O O O Hf O Hf O O Ac O Ac O P O O O O O O O O O P P P Ac O O O O Ac O", "tags": "011000010001101000101101010110100101011010111000000101110001111011010101222121111121211212211212111121122221112122212222222212112221112211221111111111111111111111111111", "positions_angstrom": [[4.136, 7.156, 6.274], [9.778, 1.658, 13.458], [4.965, 3.184, 10.658], [8.192, 3.64, 8.592], [0.783, 10.255, 5.926], [3.46, 0.611, 8.958], [5.888, 6.121, 8.492], [1.973, 5.992, 11.242], [10.328, 5.417, 7.87], [1.398, 2.364, 6.419], [1.23, 7.497, 5.845], [5.953, 8.781, 13.918], [7.904, 7.598, 11.536], [1.045, 3.868, 5.995], [2.488, 2.884, 9.851], [9.166, 0.664, 8.791], [3.33, 0.616, 7.35], [4.938, 7.411, 8.889], [8.499, 9.959, 15.859], [4.761, 0.127, 6.811], [5.826, 2.254, 12.882], [5.196, 9.485, 15.207], [5.347, 4.935, 7.47], [3.564, 1.157, 11.513], [4.253, 4.158, 8.379], [0.008, 5.224, 14.52], [7.31, 9.97, 7.027], [1.168, 6.283, 9.866], [9.184, 6.865, 10.898], [4.71, 5.647, 6.154], [8.684, 3.785, 10.129], [0.608, 2.029, 7.8], [0.932, 1.259, 5.29], [1.096, 0.755, 10.094], [3.703, 7.352, 7.832], [3.288, 5.252, 10.58], [5.804, 9.42, 7.095], [6.083, 0.733, 10.738], [1.002, 4.264, 13.743], [8.168, 1.87, 6.645], [10.494, 1.593, 9.231], [9.794, 10.191, 6.522], [10.202, 1.072, 14.962], [7.718, 3.263, 11.338], [2.583, 7.351, 11.889], [0.265, 6.257, 5.401], [1.03, 7.616, 7.474], [5.348, 8.243, 6.027], [2.071, 10.156, 6.944], [5.714, 8.797, 8.599], [7.937, 3.423, 7.018], [9.982, 2.801, 10.157], [8.584, 0.428, 7.269], [2.64, 1.3, 10.174], [3.751, 3.909, 9.88], [4.216, 7.295, 12.004], [6.418, 3.913, 6.842], [10.377, 4.962, 6.308], [2.784, 7.264, 5.417], [4.751, 7.448, 10.47], [1.532, 4.909, 12.365], [8.974, 5.302, 10.505], [9.648, 0.536, 12.363], [0.256, 6.779, 8.639], [5.12, 1.765, 11.438], [7.043, 9.868, 13.443], [2.973, 2.084, 6.721], [9.554, 7.58, 9.42], [0.846, 8.879, 5.074], [6.276, 4.29, 17.851], [8.918, 4.305, 6.064], [7.197, 3.221, 12.883], [3.483, 0.295, 24.862], [10.103, 7.292, 23.398], [5.969, 2.043, 23.098], [8.872, 5.506, 20.698], [5.966, 5.542, 23.105], [4.54, 7.276, 21.302], [7.039, 5.879, 20.236], [9.749, 3.789, 21.321], [4.046, 5.707, 19.3], [6.639, 7.418, 14.482], [0.717, 9.041, 23.106], [1.96, 7.485, 20.941], [0.715, 5.543, 23.111], [1.526, 8.408, 16.536], [0.235, 1.872, 19.214], [2.19, 2.043, 24.49], [5.932, 0.084, 19.61], [8.731, 3.792, 24.866], [8.692, 2.048, 22.902], [2.357, 3.905, 14.739], [10.002, 0.184, 21.306], [3.445, 2.05, 22.906], [7.83, 0.593, 20.094], [10.102, 3.793, 23.395], [2.754, 2.311, 20.952], [2.709, 9.836, 17.339], [1.684, 0.968, 18.222], [9.302, 1.962, 20.538], [5.967, 9.042, 23.103], [10.049, 7.333, 16.76], [2.155, 0.263, 20.204], [3.443, 9.041, 22.909], [3.481, 3.792, 24.864], [8.689, 5.542, 22.91], [2.189, 5.541, 24.495], [3.135, 9.099, 20.833], [6.844, 8.773, 20.161], [8.766, 9.142, 20.749], [2.188, 9.041, 24.493], [5.682, 7.129, 19.571], [8.731, 0.295, 24.856], [8.73, 7.292, 24.868], [7.438, 9.041, 24.491], [9.558, 7.31, 21.302], [10.106, 0.293, 23.389], [6.29, 3.791, 24.916], [3.44, 5.542, 22.908], [7.44, 2.043, 24.486], [3.48, 7.292, 24.863], [4.855, 0.293, 23.392], [6.292, 0.294, 24.916], [1.04, 3.791, 24.922], [2.871, 5.771, 20.958], [7.438, 5.541, 24.493], [5.733, 10.474, 17.616], [4.481, 3.807, 18.83], [1.042, 0.294, 24.916], [1.04, 7.295, 24.926], [6.29, 7.293, 24.918], [3.201, 2.237, 18.952], [4.659, 0.268, 21.203], [9.422, 8.493, 18.934], [4.852, 3.792, 23.391], [8.692, 9.039, 22.908], [4.382, 3.58, 20.954], [1.847, 4.03, 20.859], [0.718, 2.044, 23.103], [4.852, 7.29, 23.392], [10.295, 6.991, 12.056], [4.571, 8.869, 17.052], [9.844, 5.991, 18.943], [4.392, 8.924, 19.251], [5.192, 5.564, 15.015], [7.715, 2.336, 17.133], [6.514, 1.05, 15.405], [1.227, 7.647, 18.399], [7.141, 3.07, 18.304], [8.185, 3.429, 19.369], [5.987, 2.257, 19.033], [0.24, 9.099, 14.959], [3.476, 4.173, 16.977], [8.265, 2.275, 13.737], [4.588, 6.037, 12.921], [0.244, 10.324, 17.05], [2.004, 2.149, 16.543], [4.835, 8.6, 12.762], [3.023, 3.104, 15.93], [9.96, 10.243, 15.713], [10.207, 7.327, 18.3], [9.131, 7.056, 14.104], [6.995, 4.522, 13.773], [4.304, 2.454, 15.435], [3.2, 7.589, 16.033], [0.352, 2.842, 13.289], [7.921, 9.966, 11.135], [5.664, 7.295, 17.561]]}, "structure_after_r2SCAN": {"cell_angstrom": [10.5, 10.5, 30.0], "elements": "Si Si O O Si O O Si O Si Si Si O O O O Si Si O O O O Si O O O O O Si O Si O O O O O Si O Si O Si O O O O O O O O O Si O Si Si Si Si O Si O O O O O Si Si O O O O O O Si O Hf O Hf O O O O O O O O O Hf O Hf Hf O O O O O O Hf Hf O Hf Hf O O O O O O Hf Hf O Hf Hf Hf O O Hf O Hf O O Hf O Hf O O Hf Hf O Hf O O O O O O Hf O O O O Hf O Hf O O Ac O Ac O P O O O O O O O O O P P P Ac O O O O Ac O", "tags": "011000010001101000101101010110100101011010111000000101110001111011010101222121111121211212211212111121122221112122212222222212112221112211221111111111111111111111111111", "positions_angstrom": [[4.136, 7.156, 6.274], [9.717, 1.402, 13.234], [4.923, 3.307, 10.7], [8.192, 3.64, 8.592], [0.783, 10.255, 5.926], [3.46, 0.611, 8.958], [5.888, 6.121, 8.492], [1.709, 5.968, 11.335], [10.328, 5.417, 7.87], [1.398, 2.364, 6.419], [1.23, 7.497, 5.845], [5.856, 8.579, 13.786], [8.197, 7.487, 11.734], [1.045, 3.868, 5.995], [2.488, 2.903, 9.814], [9.166, 0.664, 8.791], [3.33, 0.616, 7.35], [4.938, 7.411, 8.889], [8.42, 9.568, 15.614], [4.761, 0.127, 6.811], [5.823, 2.338, 12.886], [5.083, 9.296, 15.057], [5.347, 4.935, 7.47], [3.569, 1.226, 11.517], [4.253, 4.158, 8.379], [-0.026, 4.81, 14.437], [7.31, 9.97, 7.027], [1.196, 6.261, 9.794], [9.348, 6.764, 10.897], [4.71, 5.647, 6.154], [8.703, 3.752, 10.106], [0.608, 2.029, 7.8], [0.932, 1.259, 5.29], [1.122, 0.753, 10.087], [3.703, 7.352, 7.832], [3.174, 5.313, 10.59], [5.804, 9.42, 7.095], [6.076, 0.869, 10.696], [0.984, 3.926, 13.599], [8.168, 1.87, 6.645], [10.507, 1.571, 9.236], [9.794, 10.191, 6.522], [10.112, 0.675, 14.684], [7.734, 3.287, 11.323], [2.518, 7.224, 12.006], [0.265, 6.257, 5.401], [1.03, 7.616, 7.474], [5.348, 8.243, 6.027], [2.071, 10.156, 6.944], [5.714, 8.797, 8.599], [7.937, 3.423, 7.018], [10.007, 2.797, 10.147], [8.584, 0.428, 7.269], [2.652, 1.332, 10.166], [3.696, 3.995, 9.892], [4.131, 7.06, 11.932], [6.418, 3.913, 6.842], [10.377, 4.962, 6.308], [2.784, 7.264, 5.417], [4.709, 7.413, 10.443], [1.566, 4.624, 12.288], [8.975, 5.279, 10.421], [9.497, 0.385, 12.063], [0.256, 6.779, 8.639], [5.104, 1.874, 11.424], [6.884, 9.711, 13.269], [2.973, 2.084, 6.721], [9.58, 7.593, 9.46], [0.846, 8.879, 5.074], [6.17, 3.901, 17.618], [8.918, 4.305, 6.064], [7.262, 3.189, 12.863], [3.284, -0.096, 24.6], [9.904, 6.902, 23.136], [5.77, 1.652, 22.836], [8.726, 5.114, 20.421], [5.768, 5.151, 22.844], [4.388, 6.897, 21.052], [6.898, 5.515, 19.989], [9.623, 3.406, 21.082], [3.959, 5.322, 19.061], [6.519, 7.239, 14.4], [0.519, 8.65, 22.844], [1.818, 7.079, 20.667], [0.517, 5.153, 22.85], [1.451, 8.028, 16.249], [0.175, 1.513, 19.013], [1.991, 1.653, 24.228], [5.818, -0.275, 19.401], [8.533, 3.401, 24.605], [8.494, 1.657, 22.641], [2.366, 3.569, 14.562], [9.863, -0.197, 21.062], [3.247, 1.659, 22.644], [7.734, 0.21, 19.827], [9.904, 3.402, 23.133], [2.599, 1.904, 20.668], [2.602, 9.453, 17.104], [1.569, 0.583, 17.936], [9.193, 1.586, 20.27], [5.769, 8.651, 22.841], [9.918, 6.958, 16.524], [2.015, -0.15, 19.928], [3.245, 8.65, 22.648], [3.282, 3.402, 24.603], [8.491, 5.151, 22.648], [1.99, 5.151, 24.233], [2.99, 8.7, 20.561], [6.721, 8.402, 19.928], [8.64, 8.759, 20.472], [1.99, 8.65, 24.232], [5.553, 6.766, 19.305], [8.533, -0.096, 24.595], [8.531, 6.902, 24.606], [7.239, 8.65, 24.229], [9.395, 6.916, 21.054], [9.907, -0.098, 23.128], [6.092, 3.401, 24.654], [3.242, 5.151, 22.646], [7.241, 1.653, 24.225], [3.282, 6.901, 24.601], [4.657, -0.098, 23.13], [6.094, -0.096, 24.654], [0.842, 3.4, 24.66], [2.744, 5.378, 20.677], [7.239, 5.15, 24.231], [5.632, 10.146, 17.457], [4.374, 3.417, 18.606], [0.844, -0.097, 24.654], [0.841, 6.904, 24.664], [6.091, 6.902, 24.657], [3.131, 1.814, 18.709], [4.485, -0.113, 20.973], [9.361, 8.118, 18.699], [4.653, 3.402, 23.129], [8.493, 8.648, 22.646], [4.224, 3.208, 20.747], [1.72, 3.646, 20.552], [0.519, 1.654, 22.841], [4.654, 6.9, 23.13], [10.588, 6.608, 11.937], [4.485, 8.566, 16.823], [9.731, 5.618, 18.693], [4.272, 8.543, 19.015], [5.054, 5.348, 14.914], [7.694, 1.946, 17.024], [6.472, 0.807, 15.172], [1.147, 7.236, 18.113], [7.041, 2.71, 18.119], [8.059, 3.121, 19.196], [5.899, 1.913, 18.884], [0.165, 8.713, 14.715], [3.321, 3.829, 16.845], [8.277, 2.121, 13.632], [4.631, 5.79, 12.77], [0.151, 9.97, 16.786], [1.912, 1.786, 16.311], [4.723, 8.381, 12.686], [2.952, 2.762, 15.76], [9.868, 9.857, 15.438], [10.12, 6.945, 18.045], [8.924, 6.567, 14.058], [7.196, 4.487, 13.797], [4.268, 2.132, 15.361], [3.146, 7.248, 15.775], [0.386, 2.495, 13.112], [7.72, 9.794, 10.92], [5.546, 6.943, 17.32]]}, "run_times": ["melt and quench of 2 cells with the learned potential PET-MAD, 64 runs (168 atoms): 2,144 to 7,727 s each on 4 vCPUs (AMD EPYC, Intel Xeon).", "r²SCAN relaxation, 127 runs (168 atoms): 392 to 2,006 s each on 16 vCPUs (AMD EPYC, Intel Xeon).", "HSE06 single point, 4 runs (168 atoms): 931 to 1,715 s each on 16 vCPUs (AMD EPYC, Intel Xeon)."]}